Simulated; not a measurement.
{"property": "binding energies and charge levels of a defect pair", "host": "silicon", "formula": "Si", "space_group": "Fd-3m", "defect": "an interstitial F next to an interstitial H", "symbol": "F_i–H_i", "method": "The defects' values and the gaps are calculated by DFT, and not measured. The main ones are the hybrid HSE06's, with r²SCAN's beside them where those were obtained. The program is the DFT code, a plane-wave PAW code, at 420 eV, with one mean-value k-point in each supercell. In every functional the cell is held at r²SCAN's lattice, and the host's sites and the distances between them are r²SCAN's. At each charge r²SCAN relaxed many starts in the small cell (sites, bonds made or broken, spins and random moves), and the best of those in the main cell. HSE06 then relaxed the best few at the charges that might be stable, with further starts where a carrier might settle on one atom. In the main cell the lowest states' energies add r²SCAN's change from that k-point to a 2×2×2 mesh. Charged cells have Kumagai and Oba's correction (Phys. Rev. B 89, 195205), by our own code, with the static permittivity. Band edges are the perfect crystal's in the same functional, a hybrid's from a coarse mesh plus r²SCAN's change to a fine one, and they aren't shifted to the measured gap. Some of the pair's states weren't run in the large cell. As a check of the size, r²SCAN's lowest structures were relaxed again in the large cell. There is no spin–orbit coupling, dispersion term or vibrational energy. Each run's spin is collinear and fixed. Open shells with no net spin were tried only on dangling bonds in a covalent crystal, or where some moments had turned over by themselves. Holes on separate anions were mostly tried only with parallel spins, so their net spin is undecided.", "known_error": "Against 60 measured levels of pairs, most of them in Si and none a deep one in an oxide, this method's HSE06 missed by 0.09 eV on average and by at most 0.42, so close levels or spins may be in the wrong order, and 14 of the 60 came out metastable or at or beyond a band's edge. Against 18 measured binding energies HSE06 missed by 0.21 eV on average and by at most 0.74, nearly always binding too strongly. Other functionals' values weren't checked against measurements. Levels in wide-gap oxides and nitrides are probably less sure, since they move with the share of exact exchange. The large cell moved about 95% of r²SCAN's levels and bindings by 0.09 eV or less, though it tends to move a layered host's further. Searching 61 defects again, with three times the random moves, found a lower state in HSE06 for 5 of them, by 0.2 to 0.5 eV, and at 7 of 183 stable charges.", "definitions": "The two parts are nearest neighbours of their kinds of site, and an interstitial lies beside its partner or on an atom beside it. A binding energy is the separate parts' energy less the pair's, so it's positive where they attract. At a fixed charge the parts share it in the cheapest way that their counted states allow, which may leave a hole (h⁺) or an electron (e⁻) to the crystal. At a given Fermi level each has its own stable charge, and electrons come and go at that level. A neutral defect is the lowest of its neutral state and its charged ones with their carriers given to the crystal, at the band's edge or self-trapped. Each charge has the lowest sites, shape and spin that were found for it, so a level may join states on unlike sites. Levels are thermodynamic. Stable charges, structures and unlabelled values are HSE06's. A level at or just beyond an edge is of a localised state, and may lie inside the real gap, above all where HSE06's is too narrow. Another functional's values are for the same charges, from its own valence band, and may lie outside its own gap. They're left out where no such state was obtained in it, or its lowest isn't counted. A state isn't counted if a carrier has over 30% of its weight spread on the far half of the atoms, so shallow, hydrogen-like levels are missing, and such a donor or acceptor shows as charged across the gap. Nor is one in which the host breaks down at an extreme charge, by joining its anions with more holes than the parts bring or by further atoms leaving their sites, though most that have a milder charge's shape do count, as do most pairs with v_O at +2. Such states weren't searched in full. A state's energy is its cell's less the perfect cell's, with its electrons exchanged at the valence band's top and no reservoir for its atoms. Its nearest atoms are in Å from its middle. An atom's moment is the spin in its share of the cell, which can be a neighbour's dangling bond's. A small v is a vacancy.", "notes_with_values_in_HSE06_unless_they_name_another_method": [], "band_gap_eV": {"HSE06": 1.14, "r2SCAN": 0.77}, "binding_energies": {"at_fixed_charge": [{"reaction": "F_i(+1) + H_i(-1) → F_i–H_i(0)", "binding_eV": {"HSE06": 1.81, "r2SCAN": 1.73}}], "by_fermi_level_in_HSE06": [{"fermi_level": "the valence band's top", "reaction": "F_i(+1) + H_i(+1) + 2 e⁻ → F_i–H_i(0)", "binding_eV": {"HSE06": 0.22}}, {"fermi_level": "mid-gap", "reaction": "F_i(+1) + H_i(+1) + 2 e⁻ → F_i–H_i(0)", "binding_eV": {"HSE06": 1.37}}, {"fermi_level": "the conduction band's bottom", "reaction": "F_i(-1) + H_i(-1) → F_i–H_i(0) + 2 e⁻", "binding_eV": {"HSE06": 1.14}}], "between_neutral_defects_in_HSE06": {"binding_eV": {"HSE06": 2.31}, "with_their_carriers_in_the_crystal": ["F_i(+1)"]}}, "stable_charges_in_HSE06": [0], "charge_transition_levels": [], "parts_alone": {"F_i": {"stable_charges_in_HSE06": [1, -1], "charge_transition_levels": [{"transition": "(+1/-1)", "above_valence_band_eV": {"HSE06": 0.8, "r2SCAN": 0.55, "r2SCAN_in_the_large_cell": 0.56}, "below_conduction_band_in_HSE06_eV": 0.34}]}, "H_i": {"stable_charges_in_HSE06": [1, -1], "charge_transition_levels": [{"transition": "(+1/-1)", "above_valence_band_eV": {"HSE06": 0.8, "r2SCAN": 0.56, "r2SCAN_in_the_large_cell": 0.56}, "below_conduction_band_in_HSE06_eV": 0.35}], "levels_of_metastable_charges_between": [{"transition": "(+1/0)", "above_valence_band_eV": {"HSE06": 0.95, "r2SCAN": 0.62, "r2SCAN_in_the_large_cell": 0.59}, "below_conduction_band_in_HSE06_eV": 0.2}, {"transition": "(0/-1)", "above_valence_band_eV": {"HSE06": 0.64, "r2SCAN": 0.5, "r2SCAN_in_the_large_cell": 0.52}, "below_conduction_band_in_HSE06_eV": 0.5}]}}, "states": [{"method": "HSE06, with r²SCAN's change to the finer mesh in its energy", "charge": 2, "stable_for_fermi_levels_eV": null, "net_spin_μB": 0, "structure": "One F lies between the sites, with 2 Si at 1.75 to 1.77 Å. One H lies between the sites, with 2 Si at 1.60 to 1.62 Å. Those two atoms are 2.80 Å apart. Of the host's other atoms, these have drawn apart: Si–Si from 2.36 to 3.46 Å and Si–Si from 2.36 to 3.12 Å.", "energy_eV": {"HSE06": -822.347}, "of_which_Kumagai_Oba_correction_eV": 0.47}, {"method": "HSE06, with r²SCAN's change to the finer mesh in its energy", "charge": 1, "stable_for_fermi_levels_eV": null, "net_spin_μB": 1, "structure": "One F lies between the sites, with 2 Si at 1.76 to 1.77 Å. One H lies between the sites, with 2 Si at 1.62 to 1.64 Å. Those two atoms are 2.97 Å apart. Of the host's other atoms, these have drawn apart: Si–Si from 2.36 to 3.46 Å and Si–Si from 2.36 to 3.24 Å. Its largest moments, in μB, are 0.19 on Si and 0.16 on Si.", "energy_eV": {"HSE06": -821.68}, "of_which_Kumagai_Oba_correction_eV": 0.137}, {"method": "HSE06, with r²SCAN's change to the finer mesh in its energy", "charge": 0, "stable_for_fermi_levels_eV": [0.0, 1.14], "net_spin_μB": 0, "structure": "One F lies between the sites, with 2 Si at 1.64 to 2.12 Å. One H lies between the sites, with 1 Si at 1.52 Å. Those two atoms are 3.65 Å apart. Of the host's other atoms, these have drawn apart: Si–Si from 2.36 to 3.76 Å.", "energy_eV": {"HSE06": -822.834}, "of_which_Kumagai_Oba_correction_eV": 0, "nearest_atoms": ["F 1.04 -1.06 1.06", "H -1.04 1.06 -1.06", "Si -0.16 0.18 -0.18", "Si 2.01 -1.99 2.00", "Si -2.40 2.43 0.38", "Si 0.39 2.42 -2.42", "Si -2.41 -0.38 -2.42", "Si -3.71 1.00 -0.99", "Si -0.98 3.73 -0.99", "Si -0.98 1.00 -3.73", "Si -1.07 1.09 1.76", "Si -1.07 -1.76 -1.08", "Si 1.78 1.09 -1.08", "Si 0.41 -3.19 3.20", "Si 3.21 -3.19 0.39", "Si 3.20 -0.39 3.19"], "next_state_found": {"method": "HSE06", "higher_by_eV": {"HSE06": 0.49}, "net_spin_μB": 0, "structure": "One F lies between the sites, with 1 Si at 1.69 Å. One H lies between the sites, with 2 Si at 1.51 to 1.78 Å. Those two atoms are 3.47 Å apart. Of the host's other atoms, these have drawn apart: Si–Si from 2.36 to 3.28 Å."}}], "search": {"charges_tried": [-2, -1, 0, 1, 2, 3, 4], "r2SCAN_relaxations_in_the_small_cell": 391, "r2SCAN_relaxations_in_the_main_cell": 46, "HSE06_relaxations": 8}, "host_crystal": {"lattice": "relaxed in r²SCAN", "primitive_cell_Å": ["0.0000 2.7221 -2.7221", "-2.7221 -2.7221 0.0000", "0.0000 2.7221 2.7221"], "atoms_Å": ["Si -2.0415 0.6805 -2.0416", "Si -0.6805 2.0416 2.0416"], "static_permittivity_in_r2SCAN_xx_yy_zz": [11.7, 11.7, 11.7], "supercells": {"small": {"atoms": 64, "nearest_image_Å": 10.9}, "main": {"atoms": 216, "nearest_image_Å": 16.3, "matrix": [[-3, -6, -3], [-3, 0, 3], [-3, 0, -3]], "k_point": [0.23, -0.23, -0.25]}, "large": {"atoms": 512, "nearest_image_Å": 21.8}}}, "run_times": ["search of many r²SCAN relaxations, four at a time, in the small cell, 11 runs (65 to 66 atoms): 309 to 992 s each on 16 vCPUs (AMD EPYC).", "r²SCAN relaxation, in the main cell, 46 runs: 70 to 705 s each on 8 vCPUs (AMD EPYC, Intel Xeon).", "HSE06 band edges, in the primitive cell (2 atoms): 7 s on 32 vCPUs (AMD EPYC).", "r²SCAN band edges, in the primitive cell, 2 runs (2 atoms): 6 to 14 s each on 32 vCPUs (AMD EPYC).", "HSE06 relaxation, in the main cell, 8 runs: 7 to 17 s each on one H100.", "r²SCAN single point, in the main cell on 2×2×2 k-points, 24 runs: 87 to 276 s each on 16 vCPUs (AMD EPYC, Intel Xeon).", "r²SCAN single point, in the main cell, 6 runs: 50 to 115 s each on 8 vCPUs (AMD EPYC).", "r²SCAN relaxation, in the large cell: 113 s on 32 vCPUs (AMD EPYC).", "r²SCAN relaxation, in the large cell, 2 runs: 8 to 9 s each on one H100.", "r²SCAN relaxation, in the main cell: 217 s on 16 vCPUs (Intel Xeon).", "HSE06 relaxation, in the main cell: 723 s on 16 vCPUs (Intel Xeon).", "r²SCAN single point, in the main cell: 38 s on 16 vCPUs (Intel Xeon)."]}